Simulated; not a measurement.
{"formula": "YNi3Al9", "space_group": "R32", "property": "vacancy", "of": {"defect": "Ni vacancy", "charge": 0}, "method": {"name": "r²SCAN supercell, relaxed in a fixed cell", "program": "dft", "known_error": "In 25 pure metals the vacancy's energy was 0.3 eV from the measured one on average and up to 1.1 eV off; no alloy or metallic compound was checked, and of magnetic compounds only two oxides, whose O vacancies were 0.3 and 0.9 eV too high."}, "notes": ["It is in a supercell of 78 atoms that repeats every 10.0 Å.", "In the compound the chemical potential of Ni is at most its element's, and wherever it is lower, the vacancy costs less by as much."], "values": {"formation_energy_with_its_atom_put_in_its_element_eV": 2.92, "the_same_with_no_atom_moved_eV": 3.09, "element_as": "ferromagnetic fcc Ni (space group Fm-3m)", "change_of_net_moment_muB": 0.0}, "structure": {"cell": {"a": 7.246, "c": 27.264}, "sites": [["Y", "6c", 0, 0, 0.1669], ["Ni", "18f", 0, 0.3397, 0.582], ["Al", "6c", 0, 0, 0.0519], ["Al", "6c", 0, 0, 0.2818], ["Al", "6c", 0, 0, 0.3869], ["Al", "9d", 0.3341, 0, 0], ["Al", "9e", 0.208, 0, 0.5], ["Al", "18f", 0, 0.6708, 0.432]], "relaxed_in": "r²SCAN", "starting_structure": "a calculated one from the Open Quantum Materials Database"}, "ground_state": {"method": "r²SCAN", "program": "dft", "energy_above_hull_meV_per_atom": 0, "magnetic_order": "none"}, "notes_on_the_results": {"notes": ["Relaxing moves the nearest atoms: 8 Al by between 0.22 Å inwards and 0.12 Å outwards.", "A learned potential (PET-OMat) gave DFT its first guess, and found no other low minimum by pushing the atoms around this vacancy."]}, "run_times": {"this_property": ["The learned potential PET-OMat, relaxations of a supercell with a vacancy (77 atoms, 1 defect position): 48 s on 16 vCPUs (AMD EPYC).", "r²SCAN relaxation in a fixed cell, 2 runs (16 k-points, 4 steps): 54 s (77 atoms) and 54 s (78 atoms) on 16 vCPUs (AMD EPYC).", "r²SCAN single point, 5 runs: from 33 s (77 atoms, 16 k-points) to 3.2 min (77 atoms, 120 k-points) on 16 vCPUs (AMD EPYC), summing to 7.0 min.", "r²SCAN single point (26 atoms, 48 k-points): 33 s on 4 vCPUs (AMD EPYC).", "Together these used 2.6 vCPU-hours.", "Its runs, timed or not, include those on the perfect crystal, but not any shared ones behind its element's energy."]}}